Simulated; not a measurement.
{"formula": "Ti6NiPt5", "space_group": "C2/m", "property": "magnetic ground state among collinear orders", "method": {"name": "r²SCAN", "program": "dft", "known_error": "On metals with no moment on V to Ni or in an f shell in our tests, it told rightly whether a magnet has a net moment or is an antiferromagnet in 4 of 7, gave moments to 7 of 18 that have no magnetic order, and made weak magnets' moments several times too large. Its competing phases and elements may have used any of our builds. Put on one zero, their energies agreed within 0.13 meV per atom in nine of ten, but about one magnetic run in fifty ended in another state."}, "notes": ["The moments are spins alone, and a site's is that within a sphere whose radius is about 0.4 of its atom's shortest bond.", "A label such as Ti1 counts that element's sites, in the structure's order.", "The values with spin–orbit coupling rest on a further run, with no atom moved and the spins started along c. All the others leave it out.", "r²SCAN can give a metal moments that are too large, or that the real one lacks, and can choose the wrong order."], "caution": "Some of these results are doubtful; see the notes after them.", "structure": {"cell": {"a": 13.572, "b": 5.601, "c": 4.753, "beta": 91.57}, "sites": [["Ti", "4g", 0, 0.2456, 0], ["Ti", "8j", 0.1644, 0.2474, 0.6645], ["Ni", "2c", 0, 0, 0.5], ["Pt", "2d", 0, 0.5, 0.5], ["Pt", "4i", 0.1646, 0, 0.1716], ["Pt", "4i", 0.3332, 0, 0.8335]], "relaxed_in": "r²SCAN", "starting_structure": "a calculated one from the Alexandria database"}, "values": {"magnetic_order": "antiferromagnetic", "kind_of_order_is_decided_in_this_method": true, "net_moment_μB_per_formula_unit": 0.0, "site_moments_μB": {"Ti1": [0.6, -0.6], "Ti2": [0.58, -0.58]}, "with_spin_orbit": {"sizes_of_spin_moments_μB": {"Ti": 0.58}}, "without_it_on_the_same_k_points": {"sizes_of_spin_moments_μB": {"Ti": 0.58}}, "list_of_orders": [{"order": "the ground state's order (spins opposed in none of the Ti1–Ti1 pairs at 2.75 Å, none of the Ti2–Ti2 pairs at 2.83 Å and all of the Ti1–Ti2 pairs at 3.82 Å)", "energy_meV_per_magnetic_atom": -8.5}, {"order": "spins opposed in none of the Ti1–Ti1 pairs at 2.75 Å, half of the Ti2–Ti2 pairs at 2.83 Å and all of the Ti1–Ti2 pairs at 3.82 Å", "energy_meV_per_magnetic_atom": -2.8}, {"order": "parallel spins (0.2 μB on Ni)", "energy_meV_per_magnetic_atom": 0}, {"order": "spins opposed in all of the Ni–Ti2 pairs at 2.72 Å, none of the Ti1–Ti1 pairs at 2.75 Å, none of the Ti2–Ti2 pairs at 2.83 Å and all of the Ti1–Ti2 pairs at 3.82 Å (0.5 μB on Ti and 0.2 μB on Ni)", "energy_meV_per_magnetic_atom": 21}]}, "ground_state": {"method": "r²SCAN", "program": "dft", "energy_above_hull_meV_per_atom": 36}, "notes_on_the_results": {"notes": ["By their coarse meshes of k-points, the list's energies can be several meV off.", "Spins are parallel out to 2.85 Å, and opposed in all of the Ti1–Ti2 pairs at 3.82 Å and in all of the Ti2–Ti2 pairs at 3.89 Å.", "This is the lowest state found from 27 collinear starts. The list's distances and energies, per Ti, are from rougher runs with fewer k-points, on the structure relaxed from parallel spins. With the two compared states relaxed and with the full k-points, this state lies 9.3 meV per Ti below parallel spins. The list leaves out further states, from +0.6 up."]}}